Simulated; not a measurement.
{"formula": "Rb3TlZn2F8", "space_group": "P-3m1", "property": "effective masses", "method": {"name": "r²SCAN without spin–orbit coupling or phonons, as the bare bands' conductivity masses, averaged over each edge's carriers at 300 K", "program": "The DFT code and BoltzTraP2 26.3.1", "known_error": "We have no test on bands as narrow as its holes', whose masses depend strongly on the functional, and whose real carriers often hop as small polarons, while in our tests the electrons' masses of 12 semiconductors were 8% off HSE06's."}, "notes": ["A carrier's mass is the harmonic mean over directions.", "The distance to the next band is the least at one k-point, among the states within 0.1 eV of the edge.", "Spin–orbit coupling on its heavy atoms can change the masses markedly.", "Values are capped at 50 mₑ. A heavier mass is only rough, and the interpolation's noise can make it far too light.", "The remaining notes are on the crystal's structure and ground state.", "Without spin–orbit coupling, the gap in r²SCAN of a halide of Tl or Pb is typically about 10% too narrow."], "values": {"electron_mass_mₑ": 0.74, "electron_masses_by_direction_mₑ": {"in the ab plane": 0.64, "along c": 1.0}, "electron_density_of_states_mass_mₑ": 0.72, "effective_density_of_conduction_states_at_300_K_per_cm3": 1.5e+19, "conduction_bottom_at": "A", "distance_to_the_next_conduction_band_eV": 0.98, "hole_mass_mₑ": 4.8, "hole_masses_by_direction_mₑ": {"in the ab plane": 3.2, "along c": "over 50"}, "hole_density_of_states_mass_mₑ": 8.6, "effective_density_of_valence_states_at_300_K_per_cm3": 6.3e+20, "valence_top_at": "K", "distance_to_the_next_valence_band_eV": 1.36}, "structure": {"cell": {"a": 6.309, "c": 8.167}, "sites": [["Rb", "1a", 0, 0, 0], ["Rb", "2d", "1/3", "2/3", 0.3594], ["Tl", "1b", 0, 0, 0.5], ["Zn", "2d", "1/3", "2/3", 0.818], ["F", "2d", "1/3", "2/3", 0.0443], ["F", "6i", 0.177, 0.823, 0.7143]], "relaxed_in": "r²SCAN", "starting_structure": "a calculated one from the Alexandria database"}, "ground_state": {"method": "r²SCAN", "program": "dft", "energy_above_hull_meV_per_atom": 114, "magnetic_order": "none"}, "notes_on_the_results": {"notes": ["Holes, whose edge lies at K: 3.22 mₑ in the ab plane and 170 along c, with a harmonic mean of 4.79. Their density-of-states mass, with all bands and valleys, is 8.55 mₑ. At the edge's own wavevector, the next band lies 1.50 eV lower. Among the states within 0.1 eV of the edge, that vertical distance falls to about 1.36 eV."]}, "run_times": {"this_property": ["r²SCAN single point with band energies (14 atoms, 36 k-points, bands at 31 k-points): 16 s on 4 vCPUs (Intel Xeon).", "r²SCAN single point with band energies, 4 runs (14 atoms, 36 k-points): from 9 s (bands at 58 k-points) to 36 s (bands at 320 k-points) on 16 vCPUs (Intel Xeon), summing to 78 s.", "BoltzTraP2, band interpolation and Boltzmann transport (14 atoms, 2 bands, 240 irreducible k-points): 3 s on 4 vCPUs (Intel Xeon).", "Together these used 22 vCPU-minutes."]}}